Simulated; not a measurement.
{"formula": "SrY2S3", "space_group": "Immm", "property": "orbital make-up of the electronic states", "method": {"name": "r²SCAN, with Löwdin's projections of the states", "program": "our DFT code", "known_error": "In our tests on 61 crystals, our DFT code and VASP agreed within 0.05 eV on a centre and 1 point on a share nine times in ten, but another choice of orbitals often changes a share by 10 to 60% of itself, and typically moves a centre by 0.1 eV, or by 0.3 for an early metal's d and 0.7 for a metal's p."}, "notes": ["Our DFT code projects the states on free atoms' orbitals, made orthogonal by Löwdin's method, and our own script averages over energy, so counts and shares are approximate.", "A shell's centre is the mean energy of the middle 80% of its filled states, over all its element's atoms, and its marks are the means around their 10% and 90% points. Its count includes its share of the bonds, so a formally empty shell has one too.", "Energies are from the Fermi level, and states are counted down to −17 eV. A shell may have gaps between its marks, so its centre is a mean and needn't be a level. Weight in a distant band can pull a mark far out, and the centre too.", "Densities of states are of both spins, and are converged to about 5%, except beside narrow peaks and in dips. Those at the Fermi level are averaged over about 0.1 eV, so beside a steep edge they take in its tail.", "The rest of the states lies in shells that aren't named, such as most elements' outer s, or in no orbital, as between the atoms. Most metals' empty p shells aren't projected on, so their neighbours' counts and shares take in part of that weight.", "The empty d shell of Sr is projected on for the shares, and not for the counts.", "The d shells of Sr and Y are wide enough to take in part of the neighbours' states, so their weight in the filled states and at the Fermi level can be too high."], "caution": "The crystal's structure or ground state is in some doubt; see the notes after the results.", "structure": {"cell": {"a": 3.991, "b": 5.69, "c": 12.041}, "sites": [["Sr", "2a", 0, 0, 0], ["Y", "4i", 0, 0, 0.3381], ["S", "2d", 0.5, 0, 0.5], ["S", "4j", 0.5, 0, 0.1769]], "relaxed_in": "r²SCAN", "starting_structure": "a calculated one from the Alexandria database"}, "values": {"filled_shells": {"Y 4d": {"electrons_per_atom": 2.1, "centre_eV": null, "lower_mark_eV": null, "upper_mark_eV": -0.3}, "S 3p": {"electrons_per_atom": 4.9, "centre_eV": -5.16, "lower_mark_eV": -6.2, "upper_mark_eV": -4.3}}, "states_at_the_fermi_level_per_eV_per_atom": 0.35, "mean_states_per_eV_per_atom_in_ranges_from_the_fermi_level": {"−1.5 to 0 eV": 0.22, "−0.3 to 0 eV": 0.33, "0 to 0.3 eV": 0.38, "0 to 1.5 eV": 0.54}, "shares_at_the_fermi_level_percent": {"Y 4d": 71, "Sr 4d": 14, "S 3p": 9, "the rest": 7}, "states_at_the_fermi_level_per_eV_per_atom_of_its_element": {"Sr 4d": 0.29, "Y 4d": 0.74, "S 3p": 0.061}}, "ground_state": {"method": "r²SCAN", "program": "our DFT code", "energy_above_hull_meV_per_atom": 50, "magnetic_order": "none"}, "notes_on_the_results": {"notes": ["Part of Y 4d lies far down, among the s bands, which pull its lower mark down to −11.2 eV, and can pull its centre too, which comes out at −4.02 eV, so neither is given as a value.", "Within 1.5 eV of the Fermi level the density of states, per eV and atom and averaged over about 0.1 eV, is highest (0.77) at the upper end of that range. Within 1.5 eV of the Fermi level it is lowest (0.068) at the lower end of that range.", "The remaining notes are on the crystal's structure and ground state.", "Another structure of this formula, one from OQMD in space group P-3m1, lies 36 meV per atom below the crystal."]}, "run_times": {"this_property": ["Our DFT code, r²SCAN single point with density of states, 2 runs (6 atoms, 9×9×9 k-mesh, 17×17×17 k-mesh for the density of states): 25 to 34 s each on 16 vCPUs (Intel Xeon).", "Of these, the runs added for the analysis of the shells (methods run: r²SCAN) used 6.7 vCPU-minutes.", "Of these, the runs added for the analysis of the Fermi level (methods run: r²SCAN) used 9.1 vCPU-minutes.", "A calculation may also rest on runs that weren't added for it."]}}